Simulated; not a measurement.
{"material": "amorphous SiO₂/largely crystalline HfO₂ with an oxide layer of 75% Mg and 25% Ge", "family": "dipole layers between amorphous silica and largely crystalline hafnia", "design": {"dopant": "Ge", "codopant": "Mg", "share": 75}, "added_cations_1e14_per_cm2": {"Ge": 1.81, "Mg": 5.44}, "method": "Learned potentials made this structure. NEP89 quenched the two films, and PET-MAD relaxed them, and then, with every mass set to 25 u, melted the middle of the stack at 5000 K, held it at 3200 K for 4.5 ps, cooled it to 1400 K in 9 ps and then to 100 K, and relaxed it. r²SCAN at 500 eV (PAW, Γ point, dipole correction) then relaxed it for up to 12 steps, towards 0.12 eV/Å. Atoms tagged 0 stayed where the potentials put them, and those tagged 2 moved as one body. The undoped stacks' and crystalline oxides' values were calculated beforehand in the DFT code, with the same PAW files. A threshold shift is the vacuum step of a blank, which is the same stack with a layer of HfO₂, less this stack's.", "check_against_measurements": "This method missed its check: for six elements, differences between mean shifts were 0.32 V off, where 0.25 was allowed and predicting no change gives 0.44. That supports a large change's direction, and not its size. The other quantities are unchecked. No measured shift was compared for Ge.", "limits": "There is no silicon channel, gate metal or fixed charge, and the layer was put at the interface by hand. The potentials have no explicit long-range electrostatics. PET-MAD's energies favour large dipoles more than r²SCAN's do, so it probably exaggerates differences between layers. The slab's free faces can set its gap. The melt's height is fixed by an assumed volume for each oxide, which the added thickness mostly repeats.", "note": "This is one small glass. Its step scatters from glass to glass by 0.6 to 1.2 V, depending on the layer, so only the mean of many is a prediction. A state's shares are as the DFT code divides it among the atoms, and another division would give other shares.", "zero_of_the_shifts": "The blank only adds HfO₂ to HfO₂, which should shift nothing, yet its vacuum step lies 0.26 ± 0.05 V from that of the stack with no layer, for an unknown cause. So the zero of these shifts is unsure by about that much, and those from the blank were mostly more negative than the measured ones.", "threshold_shift_of_all_cells_V": {"mean": -0.305, "standard_error": 0.086, "cells": 127, "mean_from_the_stack_with_no_layer": -0.042}, "r2SCAN": {"vacuum_step_hafnia_less_silica_eV": -1.999, "slab_gap_eV": 3.827, "highest_filled_state_shares": {"O": 0.94, "Si": 0.04, "Hf": 0.0, "Mg": 0.01, "Ge": 0.0}, "lowest_empty_state_shares": {"O": 0.4, "Si": 0.0, "Hf": 0.59, "Mg": 0.0, "Ge": 0.01}, "threshold_shift_V": 0.376, "largest_force_left_eV_per_angstrom": 0.079, "dopants": {"Ge": {"effective_coordination_number": 3.78, "oxygen_bond_angstrom": 1.755, "share_of_its_oxygens_on_Si": 0.0, "share_of_its_oxygens_on_Hf": 0.88}, "Mg": {"effective_coordination_number": 3.93, "oxygen_bond_angstrom": 1.993, "share_of_its_oxygens_on_Si": 0.55, "share_of_its_oxygens_on_Hf": 0.4}}, "Si_O_Si_bridges": 42, "oxygens_on_one_Si": 12, "O_O_bonds": 0}, "structure_from_the_learned_potentials": {"cell_angstrom": [10.5, 10.5, 28.0], "elements": "O Si O Si O O O Si Si Si Si O O O O O O O Si O O O O O O O O Si Si O O O Si Si Si Si O O O O O Si O Si Si O O Si O O O Si Si Si O O Si O O O O O O O O O O Si Si O O Si O O O O Hf O Hf O Hf O O O O O O O Hf O O O O Hf O Hf Hf Hf Hf Hf O O O O O O O O Hf Hf O O O O O O O O Hf Hf O O Hf O Hf O O Hf O Hf O Hf O O Hf O Hf O Hf Hf O Hf O O O O Mg O O O Mg O Ge O Ge Mg O Mg Mg O Mg O", "tags": "111000110111011110001100110111010010110011110001111000000001000001000001122112111111121221121221221122221211112111222112122222222112112122121122111111111111111111", "positions_angstrom": [[8.298, 1.838, 12.099], [2.189, 1.721, 13.414], [7.04, 2.683, 9.966], [8.991, 2.382, 6.242], [5.299, 9.043, 7.141], [9.316, 6.219, 5.156], [1.865, 0.184, 13.014], [7.589, 7.974, 14.695], [4.609, 7.704, 7.724], [2.372, 3.385, 11.07], [8.191, 0.296, 11.371], [2.023, 10.306, 10.371], [9.418, 9.768, 7.503], [1.135, 8.364, 11.987], [6.935, 5.627, 9.57], [3.169, 4.459, 11.965], [4.307, 5.191, 9.427], [3.86, 3.095, 8.029], [1.38, 1.75, 6.601], [6.755, 5.609, 5.148], [1.335, 2.594, 12.16], [4.939, 7.65, 9.293], [10.026, 8.776, 5.155], [5.055, 3.831, 5.889], [6.318, 3.837, 12.36], [8.649, 0.703, 9.825], [8.08, 2.36, 7.596], [5.444, 6.216, 9.957], [9.704, 5.562, 11.24], [8.702, 4.3, 11.673], [10.437, 7.407, 7.354], [9.41, 9.834, 11.903], [5.292, 5.45, 5.822], [2.692, 6.386, 6.173], [2.684, 0.917, 9.37], [8.342, 5.941, 8.782], [5.4, 6.572, 11.495], [9.641, 5.496, 9.615], [0.071, 2.704, 6.514], [8.96, 0.892, 5.537], [1.949, 4.148, 9.663], [2.312, 9.61, 11.852], [0.538, 5.164, 11.996], [10.118, 8.5, 11.347], [9.948, 10.167, 6.005], [8.339, 5.241, 7.341], [8.464, 3.611, 5.323], [7.587, 1.513, 8.908], [6.765, 7.659, 13.366], [9.308, 7.101, 11.647], [6.786, 10.114, 11.515], [4.161, 2.634, 6.507], [5.199, 0.071, 7.656], [8.218, 5.172, 5.722], [0.951, 0.298, 6.003], [2.693, 2.35, 5.835], [10.4, 7.28, 5.723], [2.547, 5.174, 7.266], [3.906, 0.121, 8.634], [10.341, 8.612, 9.744], [8.208, 7.57, 8.622], [5.4, 6.366, 7.189], [3.919, 6.022, 5.139], [6.625, 0.3, 8.364], [1.715, 1.569, 8.164], [3.158, 2.089, 10.419], [4.995, 1.237, 6.53], [9.597, 8.398, 8.353], [3.162, 4.442, 8.594], [3.12, 7.67, 7.067], [1.366, 6.71, 5.321], [7.464, 3.153, 11.485], [3.719, 2.055, 13.472], [1.77, 9.614, 22.857], [1.771, 6.116, 22.861], [0.162, 4.077, 17.048], [4.046, 4.434, 18.733], [1.769, 2.614, 22.858], [6.621, 9.81, 17.25], [10.23, 5.704, 14.926], [4.04, 0.93, 18.57], [2.67, 9.694, 18.464], [2.918, 2.728, 18.504], [2.86, 5.998, 19.041], [0.549, 1.073, 17.34], [4.175, 4.366, 20.848], [5.374, 6.2, 19.174], [9.425, 4.372, 20.847], [2.921, 7.865, 22.433], [2.982, 0.978, 16.704], [1.161, 9.414, 15.677], [9.429, 7.864, 20.848], [5.225, 9.606, 18.902], [2.918, 0.864, 22.43], [6.696, 0.867, 21.044], [3.612, 6.213, 15.593], [0.335, 9.614, 21.328], [5.586, 6.116, 21.332], [3.838, 7.727, 18.552], [6.725, 6.142, 17.433], [9.422, 0.871, 20.845], [1.45, 4.366, 21.043], [9.462, 9.618, 22.796], [9.46, 2.618, 22.798], [8.115, 4.265, 16.924], [9.463, 6.116, 22.803], [5.39, 2.592, 19.202], [10.188, 9.601, 19.122], [9.366, 7.699, 18.738], [9.391, 4.322, 18.779], [6.7, 4.367, 21.042], [2.832, 4.636, 16.673], [8.132, 2.704, 19.036], [5.022, 7.271, 16.88], [4.172, 0.866, 20.848], [7.022, 6.116, 22.861], [4.212, 9.617, 22.805], [5.501, 1.104, 17.149], [6.736, 2.651, 17.649], [8.167, 0.866, 22.429], [0.135, 2.686, 19.281], [4.212, 6.113, 22.801], [8.172, 7.865, 22.432], [1.455, 7.865, 21.042], [2.918, 4.364, 22.432], [7.019, 2.618, 22.859], [6.702, 7.864, 21.044], [5.582, 2.617, 21.331], [7.021, 9.614, 22.858], [9.569, 1.021, 18.754], [5.59, 4.363, 17.322], [5.583, 9.615, 21.332], [7.463, 6.624, 15.65], [8.141, 5.957, 18.87], [0.332, 2.616, 21.328], [8.004, 0.74, 17.487], [8.169, 4.366, 22.431], [1.446, 0.865, 21.041], [1.795, 2.742, 16.686], [0.334, 6.117, 21.332], [1.456, 2.324, 14.769], [0.38, 7.628, 15.179], [4.177, 7.871, 20.85], [4.209, 2.615, 22.8], [3.7, 8.908, 12.063], [4.768, 5.311, 14.293], [6.222, 5.819, 13.053], [0.12, 6.006, 19.245], [10.359, 7.31, 17.081], [2.551, 7.414, 16.982], [5.622, 8.618, 11.973], [9.17, 8.296, 14.493], [1.737, 10.232, 17.024], [7.582, 8.235, 17.999], [9.429, 4.384, 15.646], [10.058, 3.227, 12.867], [6.85, 9.242, 15.438], [2.187, 6.148, 12.465], [4.539, 3.69, 13.141], [2.178, 6.786, 14.332], [1.366, 5.999, 17.713], [9.103, 3.16, 14.54]]}, "structure_after_r2SCAN": {"cell_angstrom": [10.5, 10.5, 28.0], "elements": "O Si O Si O O O Si Si Si Si O O O O O O O Si O O O O O O O O Si Si O O O Si Si Si Si O O O O O Si O Si Si O O Si O O O Si Si Si O O Si O O O O O O O O O O Si Si O O Si O O O O Hf O Hf O Hf O O O O O O O Hf O O O O Hf O Hf Hf Hf Hf Hf O O O O O O O O Hf Hf O O O O O O O O Hf Hf O O Hf O Hf O O Hf O Hf O Hf O O Hf O Hf O Hf Hf O Hf O O O O Mg O O O Mg O Ge O Ge Mg O Mg Mg O Mg O", "tags": "111000110111011110001100110111010010110011110001111000000001000001000001122112111111121221121221221122221211112111222112122222222112112122121122111111111111111111", "positions_angstrom": [[8.372, 1.775, 12.063], [2.287, 1.618, 13.377], [7.086, 2.649, 9.959], [8.991, 2.382, 6.242], [5.299, 9.043, 7.141], [9.316, 6.219, 5.156], [1.907, 0.097, 12.992], [7.689, 7.784, 14.612], [4.609, 7.704, 7.724], [2.43, 3.334, 11.057], [8.247, 0.235, 11.344], [2.023, 10.277, 10.354], [9.418, 9.768, 7.503], [1.191, 8.298, 11.953], [6.944, 5.633, 9.595], [3.274, 4.366, 11.952], [4.306, 5.193, 9.414], [3.86, 3.095, 8.029], [1.38, 1.75, 6.601], [6.755, 5.609, 5.148], [1.422, 2.528, 12.163], [4.946, 7.643, 9.295], [10.026, 8.776, 5.155], [5.055, 3.831, 5.889], [6.419, 3.774, 12.347], [8.681, 0.652, 9.796], [8.08, 2.36, 7.596], [5.441, 6.207, 9.953], [9.789, 5.504, 11.201], [8.802, 4.229, 11.647], [10.437, 7.407, 7.354], [9.465, 9.777, 11.886], [5.292, 5.45, 5.822], [2.692, 6.386, 6.173], [2.678, 0.895, 9.355], [8.342, 5.941, 8.782], [5.342, 6.517, 11.501], [9.651, 5.466, 9.584], [0.071, 2.704, 6.514], [8.96, 0.892, 5.537], [1.974, 4.116, 9.675], [2.349, 9.552, 11.809], [0.655, 5.111, 11.9], [10.169, 8.439, 11.335], [9.948, 10.167, 6.005], [8.339, 5.241, 7.341], [8.464, 3.611, 5.323], [7.616, 1.484, 8.893], [6.87, 7.535, 13.268], [9.382, 7.03, 11.64], [6.843, 10.058, 11.503], [4.161, 2.634, 6.507], [5.199, 0.071, 7.656], [8.218, 5.172, 5.722], [0.951, 0.298, 6.003], [2.693, 2.35, 5.835], [10.4, 7.28, 5.723], [2.547, 5.174, 7.266], [3.906, 0.121, 8.634], [10.369, 8.569, 9.734], [8.208, 7.57, 8.622], [5.4, 6.366, 7.189], [3.919, 6.022, 5.139], [6.625, 0.3, 8.364], [1.715, 1.569, 8.164], [3.198, 2.045, 10.399], [4.995, 1.237, 6.53], [9.597, 8.398, 8.353], [3.162, 4.442, 8.594], [3.12, 7.67, 7.067], [1.366, 6.71, 5.321], [7.554, 3.093, 11.461], [3.823, 1.92, 13.411], [1.867, 9.321, 22.776], [1.868, 5.824, 22.781], [0.275, 3.842, 16.978], [4.162, 4.174, 18.65], [1.865, 2.321, 22.777], [6.709, 9.526, 17.194], [10.278, 5.45, 14.815], [4.141, 0.655, 18.498], [2.77, 9.435, 18.405], [3.041, 2.455, 18.463], [2.974, 5.726, 19.001], [0.647, 0.787, 17.263], [4.272, 4.074, 20.767], [5.489, 5.916, 19.092], [9.522, 4.079, 20.766], [3.018, 7.572, 22.352], [3.082, 0.717, 16.641], [1.278, 9.132, 15.605], [9.525, 7.571, 20.768], [5.324, 9.32, 18.86], [3.014, 0.572, 22.35], [6.793, 0.574, 20.964], [3.689, 5.998, 15.553], [0.432, 9.322, 21.247], [5.683, 5.823, 21.252], [3.951, 7.464, 18.511], [6.834, 5.877, 17.328], [9.518, 0.578, 20.764], [1.547, 4.074, 20.962], [9.558, 9.326, 22.715], [9.556, 2.326, 22.717], [8.221, 4.006, 16.825], [9.56, 5.823, 22.723], [5.508, 2.308, 19.127], [10.299, 9.311, 19.048], [9.471, 7.421, 18.654], [9.49, 4.049, 18.692], [6.797, 4.075, 20.961], [2.953, 4.387, 16.642], [8.24, 2.431, 18.937], [5.128, 7.034, 16.828], [4.268, 0.573, 20.767], [7.119, 5.823, 22.78], [4.309, 9.324, 22.725], [5.597, 0.816, 17.082], [6.835, 2.362, 17.568], [8.264, 0.574, 22.349], [0.244, 2.404, 19.188], [4.309, 5.821, 22.72], [8.268, 7.572, 22.351], [1.552, 7.573, 20.961], [3.014, 4.071, 22.351], [7.116, 2.325, 22.778], [6.799, 7.572, 20.963], [5.679, 2.324, 21.251], [7.118, 9.322, 22.778], [9.675, 0.733, 18.672], [5.711, 4.082, 17.248], [5.68, 9.322, 21.252], [7.541, 6.42, 15.543], [8.244, 5.679, 18.766], [0.429, 2.324, 21.248], [8.096, 0.429, 17.457], [8.266, 4.074, 22.35], [1.543, 0.573, 20.96], [1.903, 2.497, 16.675], [0.431, 5.824, 21.251], [1.594, 2.179, 14.76], [0.451, 7.369, 15.093], [4.274, 7.579, 20.77], [4.306, 2.323, 22.719], [3.746, 8.863, 12.008], [4.88, 5.155, 14.266], [6.272, 5.723, 12.989], [0.22, 5.727, 19.172], [10.465, 7.023, 16.996], [2.653, 7.166, 16.961], [5.671, 8.571, 11.959], [9.271, 8.098, 14.419], [1.844, 9.961, 16.95], [7.696, 7.962, 17.923], [9.547, 4.106, 15.573], [10.129, 3.116, 12.793], [6.96, 9.04, 15.37], [2.328, 6.082, 12.367], [4.647, 3.555, 13.097], [2.268, 6.573, 14.28], [1.481, 5.74, 17.669], [9.245, 2.871, 14.478]]}, "run_times": ["melt and quench of 2 cells with the learned potential PET-MAD, 64 runs (162 atoms): 1,965 to 5,062 s each on 4 vCPUs (AMD EPYC, Intel Xeon).", "r²SCAN relaxation, 128 runs (162 atoms): 95 to 1,274 s each on 16 vCPUs (AMD EPYC, Intel Xeon).", "HSE06 single point, 3 runs (162 atoms): 422 to 584 s each on 16 vCPUs (AMD EPYC)."]}